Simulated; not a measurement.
{"formula": "CrTe2", "space_group": "P-3m1", "property": "sound speeds, the Debye temperature, and rough estimates of the thermal conductivity", "method": {"name": "Christoffel's equation for sound, starting from the crystal as relaxed in r²SCAN+rVV10", "program": "dft", "run_in": "r²SCAN+rVV10", "by_quantity": ["Debye temperature, longitudinal speed of sound, transverse speed of sound: r²SCAN+rVV10, from the elastic constants"], "in_general": "The elastic constants, from strained cells in the ground state's own method, give the speeds and the Debye temperature. Cahill's model gives the conductivity of a glass, and Slack's formula a rough one for the crystal, with no scattering calculated and the anharmonicity guessed from Poisson's ratio. In our test on 51 measured crystals, with r²SCAN's elastic constants, Slack's was typically off by a factor of 2.6, either way. The ground state's own program gives the stresses. Our own scripts fit the elastic constants to them, and apply the published formulas.", "caveats": ["The ground state's runs didn't search the filling of the open d or f shell, so a state of lower energy, perhaps with a gap, may have been missed."]}, "values": {"longitudinal_sound_speed_of_a_polycrystal_in_km/s": 3.04, "shear_sound_speed_of_a_polycrystal_in_km/s": 1.57, "Debye_mean_of_the_sound_speeds_in_km/s": 1.71, "highest_sound_speed_in_any_direction_in_km/s": 3.49, "lowest_sound_speed_in_any_direction_in_km/s": 1.2, "acoustic_impedance_of_a_polycrystal_in_MRayl": 19.9, "Debye_temperature_from_the_elastic_constants_in_K": 172, "least_lattice_thermal_conductivity_at_300_K_by_Cahill's_model_in_W/(m_K)": 0.38, "lattice_thermal_conductivity_at_300_K_by_Slack's_formula_in_W/(m_K)": null}, "structure": {"cell": {"a": 3.837, "c": 6.116}, "sites": [["Cr", "1a", 0, 0, 0], ["Te", "2d", "1/3", "2/3", 0.2517]], "relaxed_in": "r²SCAN+rVV10", "starting_structure": "a calculated one from the Materials Project"}, "notes_on_the_results": {"notes": ["Sound, from the elastic constants by the DFT code's r²SCAN+rVV10: in a polycrystal 3.04 km/s lengthwise and 1.57 in shear, from a bulk modulus of 38.9 GPa, a shear modulus of 16.1 GPa and a density of 6.54 g/cm³. Its acoustic impedance is 19.9 MRayl.", "The three waves' speeds in km/s are 3.43, 2.07 and 1.20 along a; 2.69, 1.35 and 1.35 along c. Over all directions they range from 1.20 to 3.49.", "Debye temperature: 172 K, from a mean speed of 1.71 km/s, which is over the single crystal's directions and weights the slowest waves most.", "Cahill's model gives 0.38 W/(m K) at 300 K for the conductivity that its lattice would have as a glass, which is roughly the least that it could have.", "In r²SCAN+rVV10 it is a metal, whose electrons carry and scatter heat, so Slack's estimate is left out."]}, "run_times": {"this_calculation": ["r²SCAN+rVV10 relaxation in a fixed cell for the elastic constants, 4 runs (3 atoms, 4,332 k-points, spin-polarised): from 2.5 min to 3.2 min (both of those: 4 steps) on 16 vCPUs, summing to 11 min.", "r²SCAN+rVV10 relaxation in a fixed cell for the elastic constants (3 atoms, 4,332 k-points, spin-polarised, 1 step): 2.5 min on 4 vCPUs (Intel Xeon 6975P-C).", "Together these used 3.2 vCPU-hours."]}}